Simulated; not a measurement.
{"formula": "MgHgSe2", "space_group": "P1", "property": "relaxed structure and formation energy", "method": {"name": "r²SCAN+rVV10", "program": "dft"}, "notes": ["A learned potential took the relaxation's first steps, and DFT finished it. No distortion of lower symmetry was looked for, except any that an order of spins or orbitals brings, so the crystal may be unstable against one.", "The values with spin–orbit coupling rest on a further run, with no atom moved. All the others leave it out.", "The hull is built from a list of measured and predicted phases of these elements, in the same method. Most of those were relaxed by a learned potential and then loosely by DFT, which in a few left the potential's cell as it was.", "A label such as Mg1 counts that element's sites, in the structure's order.", "The formation energy is relative to hcp Mg, solid Hg and trigonal Se.", "The gap in r²SCAN+rVV10 is typically 20 to 30% too narrow, by our tests."], "structure": {"cell": {"a": 4.01, "b": 6.651, "c": 8.079, "alpha": 89.31, "beta": 77.07, "gamma": 87.2}, "sites": [["Mg", "1a", 0, 0, 0], ["Mg", "1a", 0.3419, 0.4776, 0.3008], ["Hg", "1a", 0.7243, 0.5425, 0.8002], ["Hg", "1a", 0.8851, 0.0084, 0.5221], ["Se", "1a", 0.2392, 0.6873, 0.576], ["Se", "1a", 0.4834, 0.7513, 0.0763], ["Se", "1a", 0.5816, 0.1691, 0.8182], ["Se", "1a", 0.8788, 0.2402, 0.2658]], "relaxed_in": "r²SCAN+rVV10", "before_relaxation": {"source": "a calculated one from the Alexandria database", "space_group": "P1", "cell": {"a": 4.095, "b": 6.769, "c": 8.235, "alpha": 88.68, "beta": 76.87, "gamma": 86.25}, "sites": [["Mg", "1a", 0, 0, 0], ["Mg", "1a", 0.3444, 0.4786, 0.2901], ["Hg", "1a", 0.6979, 0.5467, 0.7858], ["Hg", "1a", 0.8785, 0.0182, 0.5235], ["Se", "1a", 0.222, 0.6836, 0.5649], ["Se", "1a", 0.4886, 0.752, 0.0657], ["Se", "1a", 0.5854, 0.1698, 0.8197], ["Se", "1a", 0.8853, 0.2433, 0.26]]}}, "values": {"formation_energy_eV_per_atom": -0.795, "energy_above_hull_meV_per_atom": 69, "cohesive_energy_eV_per_atom": 2.79, "band_gap_eV": 1.33, "gap_is_direct": true, "least_direct_gap_eV": 1.33, "density_g_per_cm3": 6.06, "volume_Å3_per_atom": 26.22, "magnetic_order": "none", "formation_energy_with_spin_orbit_eV_per_atom": -0.8, "band_gap_with_spin_orbit_eV": 1.28, "least_direct_gap_with_spin_orbit_eV": 1.28, "dimensions_of_bonding": 3, "is_polar": true, "nearest_neighbours_Å": {"Mg–Se": 2.55, "Hg–Se": 2.57}, "neighbours": {"Mg1": "5 Se at 2.63 to 2.75 Å [MgSe₅ square pyramid]", "Mg2": "4 Se at 2.55 to 2.58 Å [MgSe₄ tetrahedron, angles 101 to 118°]", "Hg1": "4 Se (3 at 2.57 to 2.64 and 1 at 3.06 Å) [HgSe₄, with angles of 89 to 124°]", "Hg2": "4 Se (3 at 2.57 to 2.64 and 1 at 3.39 Å) [HgSe₃ trigonal plane]", "Se1": "1 Mg at 2.58 Å and 4 Hg (2 at 2.59 to 2.64 and 2 at 3.06 to 3.39 Å)", "Se2": "3 Mg (1 at 2.55, 1 at 2.66 and 1 at 2.67 Å) and 1 Hg at 2.61 Å", "Se3": "2 Hg at 2.57 and 2.64 Å and 2 Mg at 2.67 and 2.75 Å", "Se4": "3 Mg (1 at 2.56, 1 at 2.57 and 1 at 2.63 Å) and 1 Hg at 2.57 Å"}, "shortest_distances_of_other_pairs_Å": {"Mg–Hg": 3.79, "Hg–Hg": 3.8}, "lowest_mixture_of_other_formulas": [{"formula": "HgSe", "space_group": "P3_221", "share_of_atoms": 0.5, "formation_energy_eV_per_atom": -0.254, "structure_is_from": "the Materials Project"}, {"formula": "MgSe", "space_group": "Fm-3m", "share_of_atoms": 0.5, "formation_energy_eV_per_atom": -1.473, "structure_is_from": "the Materials Project"}], "energy_above_that_mixture_meV_per_atom": 69}, "notes_on_the_results": {"notes": ["Through its 5 Se, Mg1 shares edges with 2 Mg, and corners with 4 Mg (Mg–Se–Mg 116 to 132°) and 7 Hg. Through its 4 Se, Mg2 shares corners with 6 Mg (Mg–Se–Mg 103 to 132°) and 7 Hg. Through its 4 Se, each Hg shares an edge with 1 Hg, and corners with 7 Mg and 5 Hg (Hg–Se–Hg 83 to 144°).", "Another structure of this formula, one from Alexandria in space group Pmn2_1, lies 34 meV per atom below the crystal. That structure has a formation energy of −0.829 eV per atom and 27.4 Å³ per atom, and is listed with 8 atoms in its primitive cell. On its own mesh of k-points, that structure's gap is 0.9 eV in r²SCAN+rVV10 (a full calculation, which looks between those k-points, may find it up to 1 eV narrower, or closed).", "The HgSe in the mixture lies 24 meV per atom below its usual form, which is in space group F-43m (COD 9000047).", "No moments survive from a start with parallel spins.", "The band gap is direct, at Γ."], "on_the_method": {"known_error": "On compounds with a large volume per atom in our tests, it missed measured formation enthalpies by 0.06 eV per atom and volumes by 1.7% on average. Its competing phases and elements may have used any of our builds. Put on one zero, their energies agreed within 0.13 meV per atom in nine of ten, but about one magnetic run in fifty ended in another state."}}, "run_times": {"relaxation_and_ground_state": ["The learned potential PET-MAD, first guess at the structure, which DFT may not use (8 atoms): 11 s on 4 vCPUs (AMD EPYC).", "r²SCAN+rVV10 single point, 2 runs (8 atoms): 13 s (36 k-points) and 24 s (48 k-points, spin-polarised) on 4 vCPUs (AMD EPYC).", "r²SCAN+rVV10 single point (8 atoms, 192 k-points): 13 s on 16 vCPUs (AMD EPYC).", "r²SCAN+rVV10 relaxation (8 atoms, 48 k-points, 7 steps): 14 s on 16 vCPUs (AMD EPYC).", "r²SCAN+rVV10 single point with band energies (8 atoms, 48 k-points, bands at 132 k-points): 10 s on 16 vCPUs (AMD EPYC).", "r²SCAN+rVV10 single point with band energies (8 atoms, 48 k-points, bands at 7 k-points): 15 s on 4 vCPUs (AMD EPYC).", "r²SCAN+rVV10+SOC single point with band energies (8 atoms, 36 k-points, bands at 11 k-points): 12 s on 16 vCPUs (AMD EPYC).", "Together these used 17 vCPU-minutes."]}}